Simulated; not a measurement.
{"formula": "WO3", "space_group": "P2_1/c", "property": "a dopant's or impurity's charge states, levels and formation energy", "of": {"defect": "interstitial Si"}, "series": ["Guests between the atoms in WO3 (P2_1/c)", "Si between the atoms in different crystals"], "results": {"r²SCAN": {"method": {"name": "r²SCAN supercell at one k-point, searched from several starting structures in PBEsol, corrected for its size, and set against HSE06's band edges, with the energies of the states that are stable or nearly so from a larger supercell of 160 atoms", "program": "VASP 6.6.1 for the supercells and the alignment of the band edges, and our DFT code for the host's permittivities, gap in HSE06 and competing phases, with our own scripts for the search, the relaxations and the size correction", "known_error": "As it's run here, against 10 measured levels of interstitials (all in Si or Ge), this method was 0.08 eV off on average, or 7% of the gap (18% at worst), where guessing mid-gap is 27% off. Any that it didn't find in the gap (2) count as at its edge. That passed our mark. The tests of the method as it's run here weren't blind: the calculation, and our rules for which values count, were refined after results on those cases had been seen, though nothing was fitted to them. Formation energies were checked only for 8 interstitial 3d metals in Si, and were 0.43 eV (16%) from measured ones on average, and mostly too low.", "formation_energies": "They are VASP's, all lowered by 0.07 eV, which is our DFT code's difference from it on single points at a charge of +4, each with its own elements. That is because VASP's PAW files here are lighter."}, "values": {"host_band_gap_in_HSE06_eV": 3.1, "stable_charges": [4, 3, 2, 1, 0], "further_charges_may_be_stable": true, "transition_levels": [{"charges": "+4/+3", "rests_on": "a hydrogen-like model with r²SCAN's band mass", "above_valence_band_eV": 2.9, "below_conduction_band_eV": 0.2, "kind": "shallow donor"}, {"charges": "+3/+2", "rests_on": "a hydrogen-like model with r²SCAN's band mass", "above_valence_band_eV": 3.0, "below_conduction_band_eV": 0.11, "kind": "shallow donor"}, {"charges": "+2/+1", "rests_on": "a hydrogen-like model with r²SCAN's band mass", "above_valence_band_eV": 3.05, "below_conduction_band_eV": 0.05, "kind": "shallow donor"}, {"charges": "+1/0", "rests_on": "a hydrogen-like model with r²SCAN's band mass", "above_valence_band_eV": 3.09, "below_conduction_band_eV": 0.01, "kind": "shallow donor"}], "formation_energy_with_fermi_level_at_valence_band_top_eV": {"+4": -8.37, "+3": -5.46, "+2": -2.47, "+1": 0.58, "0": 3.68}, "formation_energy_with_fermi_level_in_mid_gap_eV": -2.16, "growth_for_these_energies": {"favours_the_defect": "most", "chemical_potentials_from_elements_at_0_K_eV": {"Si": -4.45}, "in_equilibrium_with": ["solid W₉O₂₆ (structure by analogy)", "solid SiO₂ from the Materials Project"]}}, "bader_charges": {"method": "Bader's partition of r²SCAN's density in our DFT code, on VASP's structures and spins, in units of e. They are usually much smaller than formal charges.", "by_the_cell's_charge": {"+4": {"guest": 3.3, "nearest_neighbours": [{"element": "O", "count": 4, "mean_charge": -1.44, "in_the_perfect_crystal": -1.08}]}}}, "second_code": {"method": "Our DFT code repeated the stable states in r²SCAN as single points on VASP's structures and spins, with its own PAW files and its own energies of the elements. It then searched each for a lower electronic state, with the spin free and the atoms held. The structures, the band edges, any change in a larger supercell and any hydrogen-like estimate are taken from the first calculation, so those aren't checked.", "formation_energy_from_the_elements_in_mid_gap": {"VASP_eV": -6.55, "dft_eV": -6.61, "difference_as_percent": -1.0}, "search_by_charge": {"+4": "It found no state more than 0.05 eV lower."}}}, "HSE06": {"method": {"name": "HSE06 supercell at one k-point, with the atoms relaxed from where r²SCAN left them after a search in PBEsol, and corrected for its size, with r²SCAN's changes of energy in a larger supercell of 160 atoms", "program": "Our DFT code, after the semilocal runs in VASP 6.6.1, with our own scripts for the search, the relaxations and the size correction", "known_error": "As it's run here, against 9 measured levels of interstitials (all in Si or Ge), this method was 0.13 eV off on average, or 12% of the gap (28% at worst), where guessing mid-gap is 26% off. Any that it didn't find in the gap (2) count as at its edge. That missed our pass mark, since it lacked over a fifth of the levels. It gave no value for 1 more. The tests of the method as it's run here weren't blind: the calculation, and our rules for which values count, were refined after results on those cases had been seen, though nothing was fitted to them."}, "values": {"host_band_gap_eV": 3.17, "stable_charges": [4, 3, 2, 1, 0], "further_charges_may_be_stable": true, "transition_levels": [{"charges": "+4/+3", "rests_on": "a hydrogen-like model with r²SCAN's band mass", "above_valence_band_eV": 2.96, "below_conduction_band_eV": 0.2, "kind": "shallow donor"}, {"charges": "+3/+2", "rests_on": "a hydrogen-like model with r²SCAN's band mass", "above_valence_band_eV": 3.06, "below_conduction_band_eV": 0.11, "kind": "shallow donor"}, {"charges": "+2/+1", "rests_on": "a hydrogen-like model with r²SCAN's band mass", "above_valence_band_eV": 3.11, "below_conduction_band_eV": 0.05, "kind": "shallow donor"}, {"charges": "+1/0", "rests_on": "a hydrogen-like model with r²SCAN's band mass", "above_valence_band_eV": 3.15, "below_conduction_band_eV": 0.01, "kind": "shallow donor"}]}}, "DD-RSH-CAM": {"method": {"name": "DD-RSH-CAM supercell at one k-point, with the atoms relaxed from where r²SCAN left them after a search in PBEsol, and corrected for its size, with r²SCAN's changes of energy in a larger supercell of 160 atoms", "program": "Our DFT code, after the semilocal runs in VASP 6.6.1, with our own scripts for the search, the relaxations and the size correction", "known_error": "As it's run here, against 9 measured levels of interstitials (all in Si or Ge), this method was 0.23 eV off on average, or 20% of the gap (54% at worst), and mostly too high, where guessing mid-gap is 26% off. Any that it didn't find in the gap (2) count as at its edge. That missed our pass mark, since it lacked over a fifth of the levels. It gave no value for 1 more. The tests of the method as it's run here weren't blind: the calculation, and our rules for which values count, were refined after results on those cases had been seen, though nothing was fitted to them."}, "values": {"host_band_gap_eV": 3.86, "stable_charges": [4, 3, 2, 1, 0], "further_charges_may_be_stable": true, "transition_levels": [{"charges": "+4/+3", "rests_on": "a hydrogen-like model with r²SCAN's band mass", "above_valence_band_eV": 3.66, "below_conduction_band_eV": 0.2, "kind": "shallow donor"}, {"charges": "+3/+2", "rests_on": "a hydrogen-like model with r²SCAN's band mass", "above_valence_band_eV": 3.75, "below_conduction_band_eV": 0.11, "kind": "shallow donor"}, {"charges": "+2/+1", "rests_on": "a hydrogen-like model with r²SCAN's band mass", "above_valence_band_eV": 3.81, "below_conduction_band_eV": 0.05, "kind": "shallow donor"}, {"charges": "+1/0", "rests_on": "a hydrogen-like model with r²SCAN's band mass", "above_valence_band_eV": 3.85, "below_conduction_band_eV": 0.01, "kind": "shallow donor"}]}}}, "agreement": "The functionals r²SCAN, HSE06 and DD-RSH-CAM agree that this defect can turn positive (a donor level), and that it is stable at a charge of +4, +3, +2, +1 and 0. A level counts here however deep it is, and needn't dope the crystal. Further charges may be stable in each. Of the levels that can be compared, (+4/+3) differs most: r²SCAN, HSE06 and DD-RSH-CAM make it shallow by the same hydrogen-like model, and differ by 2% of the gap. These results aren't independent: the hybrids start from r²SCAN's structures and spins, or from each other's, and try no other charge, and r²SCAN takes HSE06's band edges.", "formation_energy_from_the_elements_in_mid_gap": {"about": "The guest comes from its element at 0 K, and any atom that it replaces returns to its own, so no compound limits their chemical potentials. The Fermi level is in the middle of HSE06's gap, and each method has its own lowest charge there. The elements have r²SCAN's structures and magnetic orders in each method, but for weak moments and moves worth under 0.05 eV, and any change that r²SCAN found in a larger supercell is added in each. Unless it's noted otherwise, the r²SCAN and rev-vdW-DF2 values are VASP's, shifted by our DFT code's difference from it on single points in r²SCAN. The HSE06 value comes from the same code and supercells as its levels, with no dispersion forces. The rev-vdW-DF2 value comes from single points in VASP on r²SCAN's structures and spins, at each charge within 0.5 eV of the lowest in r²SCAN. HSE06's and rev-vdW-DF2's formation energies haven't been checked against measurements.", "r²SCAN": {"program": "VASP, shifted towards our DFT code", "charge": 4, "energy_eV": -6.61}, "HSE06": {"program": "our DFT code", "charge": 4, "energy_eV": -6.38, "by_charge_with_fermi_level_at_valence_band_top_eV": {"+4": -12.71}}, "rev-vdW-DF2": {"program": "VASP, shifted towards our DFT code", "charge": 4, "energy_eV": -6.52}, "agreement": {"on_the_sign": "they agree", "spread_eV": 0.23, "spread_as_percent_of_the_mean_size": 4}}, "explaining_quantities": {"about": "These are for the first supercell, and the charges that came out stable, except those whose energy is only an estimate. Each functional relaxes from the last one's structure, and stops once it's predicted to gain under 8 meV more (16 in r²SCAN, after its first step), so distances may be a few hundredths of an Å off its own minimum, or still the last one's. One k-point can split bonds that should be equal, by as much as 6% for a soft centre in a narrow gap, and so a splitting of that size doesn't show a real distortion. A guest's move off its site may be false too. Orbitals are Kohn–Sham ones at the supercell's one k-point, which misses the band edges, and count from that functional's own valence-band top with no correction for the cell's charge, so they aren't transition levels. The nearest atoms needn't all be bonded.", "host_band_edges_on_r²SCAN's_structure_with_the_mean_potentials_aligned": {"r²SCAN": {"valence_band_top_eV": 0.0, "conduction_band_bottom_eV": 2.1}, "HSE06": {"valence_band_top_eV": -0.67, "conduction_band_bottom_eV": 2.43}}, "host_static_permittivity_in_r²SCAN_principal_values": [10.3, 37.6, 60.6], "r²SCAN": {"moments_and_shares": "within VASP's atomic spheres", "by_charge": {"+4": {"nearest_atoms_Å": {"O": [1.66, 1.66, 1.67, 1.68]}, "largest_move_of_a_host_atom_Å": 0.89, "the_cell's_moment_μB": 0, "highest_filled_orbital": {"eV": 0.04, "percent_on_the_guest": 0}, "lowest_empty_orbital": {"eV": 2.04, "percent_on_the_guest": 0}}}}, "HSE06": {"moments_and_shares": "Hirshfeld's and Voronoi's, in our DFT code", "by_charge": {"+4": {"nearest_atoms_Å": {"O": [1.66, 1.66, 1.66, 1.67]}, "largest_move_of_a_host_atom_Å": 0.88, "the_cell's_moment_μB": 0, "highest_filled_orbital": {"eV": -0.01, "percent_on_the_guest": 0}, "lowest_empty_orbital": {"eV": 3.07, "percent_on_the_guest": 0}}}}, "DD-RSH-CAM": {"moments_and_shares": "Hirshfeld's and Voronoi's, in our DFT code", "by_charge": {"+4": {"nearest_atoms_Å": {"O": [1.65, 1.65, 1.66, 1.66]}, "largest_move_of_a_host_atom_Å": 0.91, "the_cell's_moment_μB": 0, "highest_filled_orbital": {"eV": -0.05, "percent_on_the_guest": 0}, "lowest_empty_orbital": {"eV": 3.81, "percent_on_the_guest": 0}}}}}, "structure": {"host": {"relaxed_in": "r²SCAN", "relaxed_by": "our DFT code", "cell": {"a": 5.285, "b": 5.195, "c": 7.74, "beta": 91.36}, "sites": [["W", "4e", 0.2458, 0.2352, 0.2141], ["O", "4e", 0.0393, 0.5369, 0.2825], ["O", "4e", 0.2482, 0.1853, 0.494], ["O", "4e", 0.469, 0.5314, 0.7175]], "starting_structure": "a calculated one from the Materials Project"}, "defect_in_r²SCAN": {"supercell_vectors_Å": [[0.0, -10.39, 0.0], [10.571, 0.0, 0.012], [5.093, -5.195, 7.743]], "the_16_nearest_atoms_from_the_guest_by_charge_Å": {"+4": [["O", 0.54, -1.39, -0.73], ["O", -1.42, 0.48, -0.72], ["O", 0.31, 0.4, 1.59], ["O", 1.02, 1.0, -0.89], ["O", 2.61, -0.62, 0.57], ["O", -0.6, 2.65, 0.51], ["W", -0.55, 2.44, -1.24], ["W", 2.31, -0.48, -1.58], ["O", -1.98, -2.01, -1.44], ["O", -2.17, 0.99, 2.21], ["O", 0.95, -2.02, 2.42], ["W", 2.3, -0.56, 2.3], ["O", -0.76, -3.21, 0.67], ["W", -0.54, 2.1, 2.67], ["W", -0.46, -3.27, -1.05], ["W", -3.08, -0.59, -1.52]]}}}, "notes": {"on all the methods": ["Charges from +4 to 0 were calculated, in a supercell of 64 atoms whose images lie 10.4 Å apart. There, at one mean-value k-point, away from Γ, VASP relaxed 40 defect structures with PBEsol, and then, with r²SCAN, the best at each charge that the defect held. A relaxation stops, often at its first step in the second functional, once it is predicted to gain under 4 meV more in the first or 8 meV in the second (16 after its first step), and that gain is counted. One that runs out of steps may have up to 50 meV left. The size correction (after Kumagai and Oba) uses a static permittivity of 10 to 61 by axis. Of the structures in PBEsol, 12 began from random places, at a charge of +4. Where PBEsol left other forms near the best there, the lowest few were relaxed in r²SCAN too. That stage, with its finds carried to nearby charges, lowered the first supercell's own state by 0.30 eV at +4. Since the first supercell's size can decide between close structures, one more of them, at a charge of +4, was relaxed in r²SCAN in a larger one too. No clearly lower state came of that.", "At a charge of 0 at least one starting structure didn't settle, or moved atoms too far out for this cell, and is left out. No run was made at a negative charge, since the search stops where PBEsol shows no level of the defect's own for more electrons, so such a state isn't ruled out.", "Only its likeliest places and some random ones were calculated, so a lower one may have been missed.", "A guest that takes a host atom's site, and leaves that atom between the others, can count as this defect too, but the search often misses such forms. The values aren't compared with those of the two as separate defects, which may cost less.", "Only the nearest neighbours are listed, so longer bonds may be left out.", "Every value leaves out spin–orbit coupling, which in r²SCAN narrows the host's gap by 0.05 eV (2%).", "The host was relaxed with its symmetry kept. On a coarser k-mesh that both codes took, VASP's gap with the supercell's PAW files differs from our DFT code's in HSE06 by −0.182 eV (−5.9%), and in DD-RSH-CAM by −0.275 eV (−7.0%). The conduction-band bottom is set by our DFT code's gap, so depths below it from VASP's cells would change by as much against VASP's own.", "DD-RSH-CAM's share of exact exchange comes from the electronic permittivity in r²SCAN, and wasn't made self-consistent. Fitted to the screening in the random-phase approximation on r²SCAN's bands, its inverse range is 1.33 Å⁻¹.", "The search can still miss a lower structure. In 91 settled defects of a random sample, twelve further random starting structures at each charge that they held lowered the least energy at some Fermi level by over 0.1 eV in 11, in r²SCAN's first supercell. The median of those falls was 0.4 eV (17% of the gap), and the largest 1.9 eV. Counting unstable charges too, 27 of 424 states fell by over 0.1 eV. This record's values include no such further random structures.", "At a charge of +4, the stage with random starts replaced the search's earlier state, for a gain of under 0.5 eV. That earlier state may not have gone on to any larger supercell or hybrid, where it could be the lower. ", "To scale any error here, 0.1 eV is 3.2% of this crystal's gap in HSE06. The tests and other runs of ours that the methods' notes cite mostly used earlier builds of the programs."], "on r²SCAN": ["Aligned by the mean electrostatic potential, HSE06's valence-band top lies 0.67 eV below r²SCAN's, and its conduction-band bottom 0.33 eV above r²SCAN's, whose gap is 2.10 eV with the supercell's settings. Unless it is said below, a deep level stays put while those edges move, so its depth changes by that edge's shift.", "With r²SCAN, VASP also relaxed the states that are stable or nearly so in a larger supercell, of 160 atoms whose images lie 13.9 Å apart, and corrected them likewise. That changed their energies by +0.20 eV at +4. The results include those changes, while the structures are the first cell's. Any other charge takes the change of the nearest one that was repeated. Counting from the valence-band top, the first cell alone gave (+4/+3) shallow, about 0.2 eV from the conduction-band bottom by a hydrogen-like model; (+3/+2) shallow, about 0.11 eV from the conduction-band bottom by a hydrogen-like model; (+2/+1) shallow, about 0.051 eV from the conduction-band bottom by a hydrogen-like model; (+1/0) shallow, about 0.013 eV from the conduction-band bottom by a hydrogen-like model. A still larger cell might move the formation energy by up to as much again, either way.", "The level (+4/+3) is shallow: no deeper state of its electron was found by a search that began in PBEsol, and a hydrogen-like model with a calculated band mass of 0.77 free-electron masses binds it by roughly 0.2 eV. The level (+3/+2) is shallow: no deeper state of its electron was found by a search that began in PBEsol, and a hydrogen-like model with a calculated band mass of 0.77 free-electron masses binds it by roughly 0.11 eV. The level (+2/+1) is shallow: no deeper state of its electron was found by a search that began in PBEsol, and a hydrogen-like model with a calculated band mass of 0.77 free-electron masses binds it by roughly 0.051 eV. The level (+1/0) is shallow: no deeper state of its electron was found by a search that began in PBEsol, and a hydrogen-like model with a calculated band mass of 0.77 free-electron masses binds it by roughly 0.013 eV.", "At a charge of +4, it has 4 O at 1.66 to 1.68 Å, and 2 O atoms have moved 0.7 to 0.9 Å towards it.", "From its element at 0 K, whatever else that would form, it costs 4.45 eV less.", "O₂ is taken as no richer than at 1000 K and 1 bar, and all else is at 0 K. With the Fermi level less than 2.09 eV above the valence-band top its energy is below zero, so it would form until it had pushed the Fermi level back.", "In such a compound of W, HSE06's gap may be too wide as well as too narrow, and the levels' depths err with it. The edges' error also passes into the formation energies of charged states, and of those with a shallow or localised carrier.", "The chemical potentials rest on energies at 0 K in r²SCAN, by our DFT code, of the elements, the host and any competing phases, each relaxed within its symmetry and searched for lower magnetic states in small cells. Those phases were picked from lists of known and predicted crystals by earlier calculations and learned potentials' estimates, so one may have been missed. Unmeasured cells that seem to be only the host with a little of the guest weren't counted.", "The potentials depend on a compound of which our lists have no measured structure. If it isn't really so stable, the defect would usually cost less."], "on HSE06": ["Our DFT code then relaxed the perfect cell and two of the defect's structures in HSE06, on the same lattice. The perfect cell's atoms moved by up to 0.07 Å, which gained 0.30 eV, and the defect's structures were given the same moves beforehand. The valence-band top and the gap of 3.17 eV are HSE06's by our DFT code for the crystal's own cell, whose atoms were relaxed likewise, but on a k-mesh and with its symmetry kept. That widened the gap by 0.06 eV.", "At each structure's end our DFT code searched for a lower electronic state, with the net spin free. The atoms were held in that search, so it can miss a state that is lower only once they have moved. For the states that count it found none more than 0.03 eV lower.", "With r²SCAN, VASP also relaxed the states that are stable or nearly so in a larger supercell, of 160 atoms whose images lie 13.9 Å apart, and corrected them likewise. That changed their energies by +0.20 eV at +4. HSE06 wasn't run in that cell, and its energies at those charges are given the same changes. Any other charge takes the change of the nearest one that was repeated.", "As the Fermi level rises through the gap, the defect's charge goes from +4 to +3, then +2, then +1, then 0. (+4/+3) is shallow: no deeper state of its electron was found, and a hydrogen-like model with a calculated band mass of 0.77 free-electron masses binds it by roughly 0.2 eV. (+3/+2) is shallow: no deeper state of its electron was found, and a hydrogen-like model with a calculated band mass of 0.77 free-electron masses binds it by roughly 0.11 eV. (+2/+1) is shallow: no deeper state of its electron was found, and a hydrogen-like model with a calculated band mass of 0.77 free-electron masses binds it by roughly 0.051 eV. (+1/0) is shallow: no deeper state of its electron was found, and a hydrogen-like model with a calculated band mass of 0.77 free-electron masses binds it by roughly 0.013 eV. No negative state was found to be stable in the gap.", "Counting from the valence-band top, the study from r²SCAN's energies, in HSE06's gap of 3.10 eV on r²SCAN's structure, has (+4/+3) shallow, about 0.2 eV from the conduction-band bottom by a hydrogen-like model; (+3/+2) shallow, about 0.11 eV from the conduction-band bottom by a hydrogen-like model; (+2/+1) shallow, about 0.051 eV from the conduction-band bottom by a hydrogen-like model; (+1/0) shallow, about 0.013 eV from the conduction-band bottom by a hydrogen-like model.", "At a charge of +4, it has 4 O at 1.66 Å, and 2 O atoms have moved 0.8 to 0.9 Å towards it.", "The defect's own relaxation in HSE06 gained 0.19 eV at +4 and 0.28 eV at +3.", "A shallow level's depth isn't the hybrid's own, since the model takes the mass and permittivity that the study in r²SCAN used. In such a compound of W, HSE06's gap may be too wide as well as too narrow, and the levels' depths err with it."], "on DD-RSH-CAM": ["Our DFT code then relaxed the perfect cell and two of the defect's structures in DD-RSH-CAM, on the same lattice. The perfect cell's atoms moved by up to 0.16 Å, which gained 1.24 eV, and the defect's structures were given the same moves beforehand. The valence-band top and the gap of 3.86 eV are DD-RSH-CAM's by our DFT code for the crystal's own cell, whose atoms were relaxed likewise, but on a k-mesh and with its symmetry kept. That narrowed the gap by 0.04 eV. DD-RSH-CAM's share of exact exchange falls from 100% at short range to 19% at long range, which is the inverse of the crystal's electronic permittivity, and is half way between at 0.4 Å. Where a band edge is made of d levels whose shell isn't full, DD-RSH-CAM's gap can be far too wide: by 1 to 3 eV in the monoxides from MnO to NiO (Liu et al., 2020, J. Phys.: Condens. Matter 32, 015502). In our tests it is 0.7 eV too wide in TiO₂, whose shell is empty, and in LiCoO₂, whose cobalt has no moment, it is 6.5 eV where HSE06 gives 4.2.", "At each structure's end our DFT code searched for a lower electronic state, with the net spin free. The atoms were held in that search, so it can miss a state that is lower only once they have moved. For the states that count it found none more than 0.03 eV lower.", "With r²SCAN, VASP also relaxed the states that are stable or nearly so in a larger supercell, of 160 atoms whose images lie 13.9 Å apart, and corrected them likewise. That changed their energies by +0.20 eV at +4. DD-RSH-CAM wasn't run in that cell, and its energies at those charges are given the same changes. Any other charge takes the change of the nearest one that was repeated.", "As the Fermi level rises through the gap, the defect's charge goes from +4 to +3, then +2, then +1, then 0. (+4/+3) is shallow: no deeper state of its electron was found, and a hydrogen-like model with a calculated band mass of 0.77 free-electron masses binds it by roughly 0.2 eV. (+3/+2) is shallow: no deeper state of its electron was found, and a hydrogen-like model with a calculated band mass of 0.77 free-electron masses binds it by roughly 0.11 eV. (+2/+1) is shallow: no deeper state of its electron was found, and a hydrogen-like model with a calculated band mass of 0.77 free-electron masses binds it by roughly 0.051 eV. (+1/0) is shallow: no deeper state of its electron was found, and a hydrogen-like model with a calculated band mass of 0.77 free-electron masses binds it by roughly 0.013 eV. No negative state was found to be stable in the gap.", "Counting from the valence-band top, the study from r²SCAN's energies, in HSE06's gap of 3.1 eV, has (+4/+3) shallow, about 0.2 eV from the conduction-band bottom by a hydrogen-like model; (+3/+2) shallow, about 0.11 eV from the conduction-band bottom by a hydrogen-like model; (+2/+1) shallow, about 0.051 eV from the conduction-band bottom by a hydrogen-like model; (+1/0) shallow, about 0.013 eV from the conduction-band bottom by a hydrogen-like model.", "At a charge of +4, it has 4 O at 1.65 Å, and 2 O atoms have moved 0.8 to 0.9 Å towards it.", "The defect's own relaxation in DD-RSH-CAM gained 1.03 eV at +4 and 0.64 eV at +3.", "A shallow level's depth isn't the hybrid's own, since the model takes the mass and permittivity that the study in r²SCAN used."]}, "run_times": ["HSE06 single point, with a search for lower states, in our DFT code (64 atoms): 390 s on 8 vCPUs (AMD EPYC).", "HSE06 relaxation, with a search for lower states, in our DFT code, 3 runs (64 to 65 atoms): 168 to 1,349 s each on 8 vCPUs (AMD EPYC).", "HSE06 band edges of the host in our DFT code (16 atoms): 20 s on 16 vCPUs (AMD EPYC).", "HSE06 relaxation of the host's own cell in our DFT code (16 atoms): 77 s on 8 vCPUs (AMD EPYC).", "HSE06 band edges of the host in our DFT code (16 atoms): 58 s on 8 vCPUs (Intel Xeon).", "DD-RSH-CAM single point, with a search for lower states, in our DFT code (64 atoms): 540 s on 8 vCPUs (AMD EPYC).", "DD-RSH-CAM relaxation, with a search for lower states, in our DFT code, 4 runs (64 to 65 atoms): 377 to 2,232 s each on 8 vCPUs (AMD EPYC).", "DD-RSH-CAM band edges of the host in our DFT code (16 atoms): 30 s on 16 vCPUs (AMD EPYC).", "DD-RSH-CAM relaxation of the host's own cell in our DFT code (16 atoms): 395 s on 8 vCPUs (Intel Xeon).", "DD-RSH-CAM band edges of the host in our DFT code (16 atoms): 154 s on 8 vCPUs (Intel Xeon).", "HSE06 single point of a reference in our DFT code (2 atoms): 11 s on 8 vCPUs (AMD EPYC).", "r²SCAN single point, with a search for lower states, in our DFT code, 2 runs (64 to 65 atoms): 47 to 116 s each on 8 vCPUs (Intel Xeon).", "r²SCAN single point of a reference in our DFT code (2 atoms): 3 s on 8 vCPUs (AMD EPYC)."]}